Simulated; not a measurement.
{"formula": "TaMoN", "space_group": "P4/nmm", "property": "band gap", "method": {"name": "HSE06, without phonons or spin–orbit coupling, but for the values that name the coupling", "program": "dft", "known_error": "In our tests HSE06 closed several narrow gaps, of up to 0.3 eV, and an optical one of 0.75 eV. A zero can also be false where the real crystal has a lower symmetry."}, "notes": ["The calculation keeps the crystal's symmetry, so it could miss a gap that needs orbitals or charges to order, or atoms to pair."], "structure": {"origin_choice": 2, "cell": {"a": 3.077, "c": 7.814}, "sites": [["Ta", "2c", 0.25, 0.25, 0.1664], ["Mo", "2c", 0.25, 0.25, 0.597], ["N", "2c", 0.25, 0.25, 0.8768]], "relaxed_in": "r²SCAN", "starting_structure": "a measured one from the Crystallography Open Database"}, "values": {"band_gap_eV": 0.0, "band_gap_with_spin_orbit_eV": 0.0}, "ground_state": {"method": "r²SCAN", "program": "dft", "energy_above_hull_meV_per_atom": 19, "band_gap_eV": 0.0, "band_gap_with_spin_orbit_eV": 0.0, "magnetic_order": "none"}, "notes_on_the_results": {"notes": ["When HSE06 is made self-consistent with spin–orbit coupling, there is still no gap."]}, "run_times": {"this_property": ["HSE06 single point with band energies (6 atoms, 216 k-points, bands at 9 k-points): 3.4 min on 16 vCPUs (Intel Xeon).", "HSE06 single point (6 atoms, 216 k-points): 16 s on 16 vCPUs (AMD EPYC).", "r²SCAN+SOC single point with band energies (6 atoms, 384 k-points, with a search for the band edges): 22 s on 16 vCPUs (AMD EPYC).", "HSE06+SOC single point with band energies (6 atoms, 216 k-points, bands at 3 k-points): 93 s on 16 vCPUs (AMD EPYC).", "Together these used 89 vCPU-minutes."]}}